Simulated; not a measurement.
{"series": "The residual resistivity of Al (fcc) with B between the sites", "what_changes": "their number", "about": "These values are gathered from the members' own records, and the series may have further members that aren't given here. A pair of members is compared in the methods that have both. The methods disagree on it if two put it in opposite orders, each by more than any stated margin, and it's otherwise too close to tell if one is within that margin. Signs are counted likewise. A percentage is null where the mean size is within the margin. Agreement between methods doesn't show that they're right.", "quantities": [{"quantity": "the residual resistivity, in µΩ·cm", "methods_and_checks": ["The Kubo–Greenwood formula on plane-wave DFT in VASP, with our own extrapolation from an added scattering rate η to none, in three random supercells of about 200 sites, with their atoms at rest after relaxations by a learned potential and then PBEsol. That potential alone chose the place between the sites. The cells' scatter leaves a value unsure by several per cent or more, in all the methods alike, so close members' order is unsure. We didn't calculate whether a crystal would hold so much disorder. We compared about 680 of our results with about 3 defects for each 100 sites, in PBEsol, with the dilute limit by another method and program, which they needn't match exactly. In hosts with ample carriers, about 530 defects with no spin gave a median of 0.99 times that limit, with four fifths between 0.78 and 1.22 times, and all between 0.3 and 2.5. Another 70 weak scatterers, whose limit is under 5 µΩ·cm, gave 0.8 to 2.3 times, and 34 that were run with spin 0.2 to 1.9. In semimetals and other hosts with few carriers, 46 gave 0.1 to 3.3 times. That leaves out the cases that we call unresolved and ten whose guests lay in another place, and no larger amount was compared. The functionals share these errors, so their spread is no bound on them. This method narrowly passed its lab check on crystals. r²SCAN (or PBEsol, for three with moments) was off by a factor of 1.32 on average, where our limit for passing is 1.35, against the measured residual resistivities of 21 crystals with 2 to 26% of vacancies or solutes. It gave 0.6 to 1.3 times the measured value, but 3.5 times for one nitride whose perfect crystal is unstable. It put in the right order all ten pairs that differ only in amount, and whose measured values differ by over 20%. None had interstitials or exchanged atoms, and none was of NiAl, TiN, Ru, Mo, Rh or Ir."], "members": [{"member": "2.9 for each 100 of all its sites", "r²SCAN": 8.0, "PBEsol": 7.0, "LDA": 6.9}, {"member": "5.8 for each 100 of all its sites", "r²SCAN": 15.7, "PBEsol": 14.1, "LDA": 13.8}, {"member": "12.0 for each 100 of all its sites", "r²SCAN": 29.5, "PBEsol": 26.9, "LDA": 26.6}], "agreement": {"margin": 2.0, "all methods": {"on_each_member's_sign": {"agree": 3, "disagree": 0}, "on_each_pair's_order": {"agree": 3, "disagree": 0}}, "PBEsol against r²SCAN": {"on_each_member's_sign": {"agree": 3, "disagree": 0}, "on_each_pair's_order": {"agree": 3, "disagree": 0}, "mean_difference": -1.73, "mean_absolute_difference_as_percent_of_the_mean_size": 9.8, "mean_absolute_difference_in_changes_between_members_as_percent_of_their_mean_size": 7.4}, "LDA against r²SCAN": {"on_each_member's_sign": {"agree": 3, "disagree": 0}, "on_each_pair's_order": {"agree": 3, "disagree": 0}, "mean_difference": -1.97, "mean_absolute_difference_as_percent_of_the_mean_size": 11.1, "mean_absolute_difference_in_changes_between_members_as_percent_of_their_mean_size": 8.4}}}]}